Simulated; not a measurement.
{"title": "A matched pair for the selective deposition of Mo: MoCl₅, with SiH₃(nBu) as the inhibitor, on W(110) and on SiO₂", "precursor": "MoCl₅ [molybdenum pentachloride]", "inhibitor": "SiH₃(nBu) [butylsilane]", "series": ["Selective deposition: MoCl₅ [molybdenum pentachloride], after each inhibitor, on two surfaces. The first is bare W(110), and the second is amorphous SiO₂ with 4.1 OH per nm²"], "method": "Plane-wave PAW DFT, on periodic slabs. Learned potentials quenched any glass and proposed the poses and paths, and r²SCAN+rVV10 refined the lowest, so it gives the structures, bond lengths and charges. The other functionals' energies are single points on those structures, with hybrids only where the slab has a gap. A lower pose or path may exist, and only a few sorts of first reaction were searched. On a layer those were up to three sorts at what is left of the surface, and one attack on the inhibitor.", "known_errors": "Such calculations failed our test of whether they predict a measured selectivity. A kinetic rule, which we fixed beforehand, turned their energies into a call of growth on one surface, on the other, or with no selectivity. It was right for 22 of 50 published cases (44%), where always saying “no selectivity” is right for 25. Of the 25 selective cases it got 6 and had 3 backwards, and it called 9 of the other 25 selective. Where all the functionals agreed it was right for 19 of 38. On 24 further cases it got 11, as does that same guess. This tests the slabs, the energies and that rule together, and says nothing of any one energy's accuracy. The simpler comparisons of rates that are given here weren't tested themselves, and neither they nor the methods' agreement should be read as a forecast of whether or where a film grows. Each surface is one small, ideal patch, which is taken to stay as it is. A rate is that of the most reactive site that was found, however scarce, so a face with few such sites can seem as reactive as one with many. Steps, grain boundaries, dirt, later reactions, the precursor's decomposition in the gas and the growth of nuclei are left out, so a ratio of first steps' rates isn't a film's selectivity. This method's transition states missed our check against measurements: r²SCAN+rVV10 put 18 of 19, mostly of small molecules on silicon and metals, lower against the gas than experiments do, and was off by 0.38 eV on average (76% of their mean size, or 3.7 decades in a rate at 250 °C), and rev-vdW-DF2 by 0.30 eV (59%). A second check judged r²SCAN+rVV10's mean errors by pass marks that we fixed beforehand. Its measurements are mostly of small molecules, and its desorptions mostly of weakly bound ones, near 200 K. The 55 free-energy barriers to desorption from metals were 22% off, mostly too high, which passes, but is no better than guessing one value for all (rev-vdW-DF2 was 30% off, mostly too low, and misses). Without Au and Ag r²SCAN+rVV10's error is 32%, which would miss. The 31 on bare oxides and graphite were 18% off, which passes (rev-vdW-DF2 was 29% off, and misses). The 20 prefactors of desorption were 1.5 decades off, mostly too high, which only just passes, but is no better than guessing one value for all. The 16 free-energy barriers to a first reaction on metals were 26% off, mostly too low, which misses (rev-vdW-DF2 was 26% off, mostly too low, and misses). The 14 free-energy barriers to a layer's decomposition on metals were 51% off, mostly too high, which misses, and is no better than guessing one value for all (rev-vdW-DF2 was 50% off, and misses). The worst was four times too high, in a perfect layer that left its fragments no free site, and 3 more layers gave no value. The 10 chances that a precursor reacts at a collision were 4.2 decades off, too high in 8, which misses, and is no better than guessing one value for all (rev-vdW-DF2 was 4.0 decades off, too high in 8, and misses). About half of those references are our estimates from the dose that saturates a face, whereas the calculation is for its best site. The 12 chances that H₂ or CH₄ reacts at a collision with a metal were 1.6 decades off, too high in 12, which passes (rev-vdW-DF2 was 1.0 decades off, too high in 10, and passes). The 43 full layers' densities were 27% off, which misses. On metals the outcome was right for 42 of 43 molecules that react on heating, and 18 of 27 that leave whole, which misses. Another 5 of its slowest cases hadn't ended. No rate was checked for a precursor of Mo, Ru or Hf, on a native oxide, or for any precursor on a layer. The SiO₂ slab isn't in its lowest form. The values here count from the slab as it was prepared, unless they say otherwise.", "definitions": "Energies are electronic ones, in eV, with no zero-point term. A binding energy, a top and a reaction energy count from the surface and the molecule apart, and are negative where they lie lower. A reaction's top is its highest saddle, or what stands in for one, and its products may lie higher still. Its barrier is that top above the whole molecule's bound state, as it's given. No barrier was searched between that state and the gas or a path's start, so the desorption barrier is taken as the binding's size. A reaction's values are those of the site where its path was followed, and its product may lie lower at another. A table of the fastest reaction's rates takes each method's own fastest at each temperature. But on a layer each reaction's way in from the gas was followed too, and gives the top where it's the harder step. A layer's loss counts from the intact layer, with any co-reactant apart. It's that of one of the better-held molecules, so a weaker one may go sooner, and the last ones later. A method that has no value for it is given r²SCAN+rVV10's in the fates. Those and the uptakes are a freshly dosed layer's, before any co-reactant. A star marks what is bound to the surface, and ·H a molecule or ligand that has taken up a hydrogen.", "rates": {"about": "Rates are by transition-state theory, from each named method's energies on r²SCAN+rVV10's structures, with a value for each temperature. The spread is the range of the methods' logarithms. rev-vdW-DF2 and optB88-vdW are close kin, so their agreement shows little. Gases are ideal, with their translation, rigid rotation, symmetry number and spin. Calculated vibrations are r²SCAN+rVV10's harmonic ones, of the whole molecule and of the surface's light atoms that it engages. A small imaginary one counts as real, and any under 50 cm⁻¹ is raised to that. Vibrations from the clean face are r²SCAN+rVV10's harmonic ones for the same sort of state without the inhibitor, so they leave out any entropy that crowding takes. Estimated vibrations come from a rule of ours, which turns a gas's rigid motions into soft vibrations and is fitted to calculated ones, so their prefactors are only typical ones. On 919 calculated states, most of them outside that fit, it misses the free energy's thermal part by 12% on average (about 13-fold in a rate at 280 °C), and by far more with bulky ligands, so it's shifted to match a like calculated state where there is one. Every site is taken to cover 0.2 nm², to match the calculated one, to ignore its neighbours and to trap each molecule that strikes it while it's empty. Desorption follows from that by detailed balance. “At once” marks a constant over kT/h, about 10¹³ s⁻¹, where this theory fails and no spread is given. A reaction's rate is how fast an unreacted site is converted for good, if that were its only reaction. A product can fall back until its by-product leaves, or until a further step uses it up, which is assumed to take a second. Only the time that a site spends unreacted is counted, so a rate can exceed that step's. A reaction with no barrier, whose product lies below the bound molecule, is taken straight from the gas, with no wait as that molecule, so its rate is an upper limit. An H atom that splits off an arriving molecule on a metal is assumed not to return. The rate includes the wait for a molecule, so it can't exceed the collisions, and methods that all reach that limit may still differ on the barrier. Tunnelling, other conformers and a weakly bound molecule's free gliding are left out, so the spread isn't the whole error. These are single steps on an ideal face, and not rates of growth.", "celsius": [250, 400, 550], "pressures_Pa": {"precursor": 10, "inhibitor": 100}}, "surfaces": {"W(110)": {"is": "bare W(110)", "work_function_eV": {"r²SCAN+rVV10": 4.99}}, "SiO₂": {"is": "amorphous SiO₂ with 4.1 OH per nm²", "note": "This is one patch of 1.5 nm² of one glass, whose sites differ from each other and from other patches'. It has strained small rings, and hollows about 5 Å deep.", "slab's_band_edges_from_the_vacuum_eV": {"r²SCAN+rVV10": {"highest_filled": -8.15, "lowest_empty": -1.93}, "HSE06-D3(BJ)": {"highest_filled": -9.09, "lowest_empty": -1.75}}}}, "precursor_on_the_clean_surfaces": {"W(110)": {"cell": "1.13 nm², 64 atoms before the gas, 3×3 k-points and 510 eV", "doubts": ["Some of these results are doubtful; see the notes after them."], "whole_molecule": {"held_by": "4 bonds between its Mo and the face's W and 6 bonds between its Cl and the face's W", "shortest_distances_Å": {"its Mo to the face's W": 2.74, "its Cl to the face's W": 2.42}, "its_most_stretched_bond": "Mo–Cl, by 18%", "bader_charge_of_the_bound_molecule_e": -1.73, "binding_energy_eV": {"r²SCAN+rVV10": -6.79, "rev-vdW-DF2": -6.19, "optB88-vdW": -6.05, "spread": "0.74 eV (11%)"}, "vibrations": "calculated", "desorption": {"log10_prefactor_per_second_at_400_C": 18.0, "log10_rate_constant_per_second": {"r²SCAN+rVV10": [-46.1, -31.8, -22.7], "rev-vdW-DF2": [-40.3, -27.3, -19.1], "optB88-vdW": [-39.0, -26.3, -18.2], "spread": [7.1, 5.5, 4.5]}}}, "fastest_reaction_by_r²SCAN+rVV10_at_400_C": {"equation": "MoCl₅ → MoCl₄* + Cl*", "doubts": ["Some of these results are doubtful; see the notes after them."], "sort": "scission of its Mo–Cl bond", "lengths_at_its_top_Å": {"Mo–Cl, parting": 2.69}, "bader_charge_of_the_gas's_atoms_at_its_end_e": -1.92, "barrier_eV": {"r²SCAN+rVV10": 0.03, "rev-vdW-DF2": 0.05, "optB88-vdW": 0.05, "spread": "0.02 eV"}, "top_eV": {"r²SCAN+rVV10": -6.76, "rev-vdW-DF2": -6.14, "optB88-vdW": -5.99, "spread": "0.77 eV (11%)"}, "vibrations": "calculated", "log10_prefactor_per_second_at_400_C": 12.5, "notes_on_the_results": {"doubts": ["By r²SCAN+rVV10 at 400 °C its product mostly falls back, so its rate rests on the assumed further step, and would be higher if that is quicker, as when its parts move apart on the metal or one of them desorbs."]}}, "notes_on_the_results": {"doubts": ["The search for poses also met a reacted state (MoCl₅ → MoCl₃* + Cl* + Cl*) at about -7.4 eV in r²SCAN+rVV10, below the bound molecule and every product on the surface that is given. No path to it is given, so the molecule may be held more firmly than these values and rates suggest."]}}, "SiO₂": {"cell": "1.45 nm², 101 atoms before the gas, 1×1 k-points and 540 eV", "whole_molecule": {"held_by": "1 bond between its Mo and the face's O and 1 hydrogen bond between its Cl and the face's H", "shortest_distances_Å": {"its Mo to the face's O": 2.28, "its Cl to the face's H": 2.11}, "bader_charge_of_the_bound_molecule_e": -0.04, "binding_energy_eV": {"r²SCAN+rVV10": -1.08, "rev-vdW-DF2": -0.9, "optB88-vdW": -1.18, "HSE06-D3(BJ)": -1.15, "spread": "0.28 eV (26%)"}, "vibrations": "calculated", "desorption": {"log10_prefactor_per_second_at_400_C": 17.6, "log10_rate_constant_per_second": {"r²SCAN+rVV10": [8.3, 10.4, 11.7], "rev-vdW-DF2": [10.0, 11.7, 12.8], "optB88-vdW": [7.4, 9.7, 11.1], "HSE06-D3(BJ)": [7.6, 9.9, 11.3], "spread": [2.6, 2.0, 1.7]}}}, "fastest_reaction_by_r²SCAN+rVV10_at_400_C": {"equation": "O–H* + MoCl₅ → O–MoCl₄* + HCl", "doubts": ["Some of these results are doubtful; see the notes after them."], "sort": "exchange of its Cl with the face's O–H", "lengths_at_its_top_Å": {"O–H, parting": 1.83, "H–Cl, forming": 1.31, "Mo–O, forming": 1.96}, "barrier_eV": {"r²SCAN+rVV10": 0.66, "rev-vdW-DF2": 0.6, "optB88-vdW": 0.56, "HSE06-D3(BJ)": 0.64, "spread": "0.10 eV (15%)"}, "top_eV": {"r²SCAN+rVV10": -0.41, "rev-vdW-DF2": -0.31, "optB88-vdW": -0.62, "HSE06-D3(BJ)": -0.51, "spread": "0.31 eV (76%)"}, "reaction_energy_with_the_by_product_in_the_gas_eV": {"r²SCAN+rVV10": -0.2, "rev-vdW-DF2": -0.15, "optB88-vdW": -0.4, "HSE06-D3(BJ)": -0.35, "spread": "0.25 eV (125%)"}, "the_same_with_the_product_settled_to_a_lower_form_which_the_rates_do_not_use_eV": {"r²SCAN+rVV10": -0.67, "rev-vdW-DF2": -0.5, "optB88-vdW": -0.65, "HSE06-D3(BJ)": -0.72, "spread": "0.22 eV (33%)"}, "desorption_barrier_of_the_by_product_eV": {"r²SCAN+rVV10": 0.34, "rev-vdW-DF2": 0.31, "optB88-vdW": 0.4, "HSE06-D3(BJ)": 0.37, "spread": "0.09 eV (26%)"}, "vibrations": "calculated", "log10_prefactor_per_second_at_400_C": 13.3, "notes_on_the_results": {"doubts": ["Another proposed path, which might be lower, came to nothing in DFT."]}}, "other_reactions": [{"equation": "MoCl₅ → MoCl₄* + Cl*", "no_result": "DFT followed it, but its top, its product or its rate was unsound, so its values are left out. As calculated it wasn't clearly faster than those that are given, though it might be."}]}}, "inhibitor_on_the_clean_surfaces": {"W(110)": {"cell": "1.13 nm², 64 atoms before the gas, 3×3 k-points and 510 eV", "whole_molecule": {"held_by": "3 bonds between its Si and the face's W and 3 bonds between its H and the face's W", "shortest_distances_Å": {"its Si to the face's W": 2.5, "its H to the face's W": 1.79}, "its_most_stretched_bond": "Si–H, by 20%", "bader_charge_of_the_bound_molecule_e": -0.71, "binding_energy_eV": {"r²SCAN+rVV10": -3.58, "rev-vdW-DF2": -3.04, "optB88-vdW": -2.85, "spread": "0.73 eV (20%)"}, "vibrations": "calculated", "desorption": {"log10_prefactor_per_second_at_400_C": 18.3, "log10_rate_constant_per_second": {"r²SCAN+rVV10": [-15.9, -8.3, -3.4], "rev-vdW-DF2": [-10.7, -4.2, -0.1], "optB88-vdW": [-8.9, -2.8, 1.0], "spread": [7.0, 5.5, 4.4]}}}, "fastest_reaction_by_r²SCAN+rVV10_at_400_C": {"equation": "SiH₃(nBu) → SiH₂(nBu)* + H*", "doubts": ["Some of these results are doubtful; see the notes after them."], "sort": "scission of its Si–H bond", "bader_charge_of_the_gas's_atoms_at_its_end_e": -0.95, "reaction_energy_eV": {"r²SCAN+rVV10": -3.84, "rev-vdW-DF2": -3.27, "optB88-vdW": -3.07, "spread": "0.77 eV (20%)"}, "vibrations": "calculated", "notes_on_the_results": {"doubts": ["No barrier was found on the path to its product, so its rate is an upper limit.", "Its reaction energy is that of a lower form of the product, to which no way was calculated."]}}, "log10_rate_of_the_fastest_reaction_per_site_per_second": {"r²SCAN+rVV10": [5.4, 5.3, 5.3], "rev-vdW-DF2": [5.4, 5.3, 5.3], "optB88-vdW": [5.4, 5.3, 5.3], "spread": [0.0, 0.0, 0.0]}, "other_reactions": [{"equation": "SiH₃(nBu) → C₄H₁₁Si* + H*, by C–H scission", "doubts": ["Some of these results are doubtful; see the notes after them."], "r²SCAN+rVV10": {"reaction_energy_eV": -3.52}, "notes_on_the_results": {"doubts": ["Another proposed path, which might be lower, came to nothing in DFT."]}}]}, "SiO₂": {"cell": "1.45 nm², 101 atoms before the gas, 1×1 k-points and 540 eV", "whole_molecule": {"held_by": "1 dihydrogen bond between its H and the face's H", "shortest_distances_Å": {"its H to the face's H": 1.78}, "bader_charge_of_the_bound_molecule_e": 0.04, "binding_energy_eV": {"r²SCAN+rVV10": -0.71, "rev-vdW-DF2": -0.67, "optB88-vdW": -0.94, "HSE06-D3(BJ)": -0.83, "ωB97M-V": -0.77, "spread": "0.27 eV (38%)"}, "vibrations": "calculated", "desorption": {"log10_prefactor_per_second_at_400_C": 17.1, "log10_rate_constant_per_second": {"r²SCAN+rVV10": [11.6, 12.8, "at once"], "rev-vdW-DF2": [11.9, 13.1, "at once"], "optB88-vdW": [9.3, 11.1, 12.1], "HSE06-D3(BJ)": [10.4, 11.9, 12.8], "ωB97M-V": [11.0, 12.4, 13.2], "spread": [2.6, 2.0, null]}}}, "fastest_reaction_by_r²SCAN+rVV10_at_400_C": {"equation": "O–H* + SiH₃(nBu) → O–SiH₂(nBu)* + H₂", "sort": "exchange of its H with the face's O–H", "lengths_at_its_top_Å": {"O–H, parting": 1.18, "Si–H, parting": 1.71, "H–H, forming": 1.04, "Si–O, forming": 1.85}, "barrier_eV": {"r²SCAN+rVV10": 1.48, "rev-vdW-DF2": 1.49, "optB88-vdW": 1.53, "HSE06-D3(BJ)": 1.62, "ωB97M-V": 1.74, "spread": "0.26 eV (18%)"}, "top_eV": {"r²SCAN+rVV10": 0.77, "rev-vdW-DF2": 0.82, "optB88-vdW": 0.59, "HSE06-D3(BJ)": 0.78, "ωB97M-V": 0.98, "spread": "0.39 eV (51%)"}, "reaction_energy_with_the_by_product_in_the_gas_eV": {"r²SCAN+rVV10": -1.33, "rev-vdW-DF2": -1.31, "optB88-vdW": -1.63, "HSE06-D3(BJ)": -1.35, "ωB97M-V": -1.4, "spread": "0.32 eV (24%)"}, "desorption_barrier_of_the_by_product_eV": {"r²SCAN+rVV10": 0.03, "rev-vdW-DF2": 0.04, "optB88-vdW": 0.05, "HSE06-D3(BJ)": 0.05, "ωB97M-V": 0.04, "spread": "0.02 eV"}, "vibrations": "calculated", "log10_prefactor_per_second_at_400_C": 11.2}, "log10_rate_of_the_fastest_reaction_per_site_per_second": {"r²SCAN+rVV10": [-7.8, -6.2, -5.2], "rev-vdW-DF2": [-8.1, -6.5, -5.5], "optB88-vdW": [-6.0, -4.8, -4.1], "HSE06-D3(BJ)": [-7.8, -6.3, -5.3], "ωB97M-V": [-9.7, -7.7, -6.4], "spread": [3.7, 2.9, 2.3]}}}, "inhibitor_layers": {"W(110)": {"form": "a layer of SiC₄H₁₁ from SiH₃(nBu), held by Si–W bonds (SiH₃(nBu) → SiC₄H₁₁* + ½ H₂)", "molecules_in_the_cell": 7, "molecules_per_nm2": 4.7, "height_Å": 7.7, "bonds_to_the_face": {"Si–W": {"for_each_molecule": 3.0, "mean_Å": 2.53}}, "share_of_the_face_hidden_from_above": 0.98, "widest_opening_from_above_Å": 0.8, "widest_opening_with_one_missing_Å": 2.1, "energy_of_adding_the_first_eV": {"r²SCAN+rVV10": -2.89, "rev-vdW-DF2": -2.52, "optB88-vdW": -2.39, "spread": "0.50 eV (17%)"}, "loss_by_heat": {"equation": "C₄H₁₁Si* → C₄H₉* + H₂Si*", "doubts": ["Some of these results are doubtful; see the notes after them."], "top_eV": {"r²SCAN+rVV10": 2.19, "rev-vdW-DF2": 2.04, "optB88-vdW": 2.07, "spread": "0.15 eV (7%)"}, "reaction_energy_eV": {"r²SCAN+rVV10": 1.71, "rev-vdW-DF2": 1.58, "optB88-vdW": 1.59, "spread": "0.13 eV (8%)"}, "vibrations": "calculated and estimated", "log10_rate_of_crossing_its_top_per_molecule_per_second": {"r²SCAN+rVV10": [-7.4, -2.8, 0.2], "rev-vdW-DF2": [-6.0, -1.7, 1.1], "optB88-vdW": [-6.2, -1.8, 0.9], "spread": [1.4, 1.1, 0.9]}, "notes_on_the_results": {"doubts": ["By r²SCAN+rVV10 at 400 °C its product mostly falls back, so its rate of crossing is an upper limit on its decomposing by this path.", "A stretch of its way has no located saddle, and a higher one may lie there.", "In C₄H₁₁Si* → C₄H₉* + H₂Si* nothing was followed to the gas. Its products lie where the path ended, which may be far above their lowest places. So the molecule may decompose nearly as fast as it crosses that top."]}}, "notes_on_the_results": {"doubts": ["With one more molecule, other bonds changed as DFT relaxed it, so a denser layer of further products may form."]}}, "SiO₂": {"no_layer": "No layer was built, since by r²SCAN+rVV10 the whole molecule leaves within a second even at 100 °C, and no reaction that was found would leave a lasting product within an hour at 1 kPa and up to 400 °C."}}, "precursor_on_a_full_layer": {"W(110)": {"note": "These take the layer as given, though r²SCAN+rVV10 doesn't show it to stay at 550 °C.", "cell": "1.48 nm², with 196 atoms in the slab and its layer, 2×2 k-points and a cutoff of 510 eV", "doubts": ["Some of these results are doubtful; see the notes after them."], "whole_molecule": {"held_by": "the charge that it has traded with the surface, with no bond or hydrogen bond, going by distances", "shortest_distances_Å": {"its Cl to an inhibitor's H": 2.79}, "height_of_its_Mo_above_the_undisturbed_layer's_highest_heavy_atom_Å": 2.0, "bader_charge_of_the_bound_molecule_e": -0.58, "binding_energy_eV": {"r²SCAN+rVV10": -1.29, "rev-vdW-DF2": -1.1, "optB88-vdW": -1.36, "spread": "0.26 eV (20%)"}, "vibrations": "estimated", "desorption": {"log10_prefactor_per_second_at_400_C": 16.8, "log10_rate_constant_per_second": {"r²SCAN+rVV10": [5.8, 8.3, 9.8], "rev-vdW-DF2": [7.6, 9.7, 11.0], "optB88-vdW": [5.1, 7.7, 9.4], "spread": [2.5, 2.0, 1.6]}}}, "fastest_reaction_by_r²SCAN+rVV10_at_400_C": {"doubts": ["Its top is a structure with the whole precursor held where its way in between the inhibitors was hardest in the learned potential.", "Some of these results are doubtful; see the notes after them."], "sort": "an attack across the Si–W bond that anchors the inhibitor", "barrier_eV": {"r²SCAN+rVV10": 0.61, "rev-vdW-DF2": 1.13, "optB88-vdW": 1.23, "spread": "0.62 eV (102%)"}, "reaction_energy_with_the_by_product_in_the_gas_eV": {"r²SCAN+rVV10": -2.5, "rev-vdW-DF2": -2.55, "optB88-vdW": -2.44, "spread": "0.11 eV (4%)"}, "vibrations": "estimated", "log10_prefactor_per_second_at_400_C": 11.8, "notes_on_the_results": {"doubts": ["A constrained structure stands in for its transition state, so its rate is rough.", "In the learned potential its products didn't keep the equation's bonds while they lay together on the surface, so only their energy apart is given.", "Other bonds changed too, or an inhibitor was pushed up, and the energies include that."]}}, "log10_rate_of_the_fastest_reaction_per_site_per_second": {"r²SCAN+rVV10": [3.9, 3.0, 2.2], "rev-vdW-DF2": [-2.5, -2.3, -2.0], "optB88-vdW": [0.8, 0.4, -1.1], "spread": [6.4, 5.3, 4.2]}, "notes_on_the_results": {"doubts": ["The bound precursor is partly or wholly an ion, with no bond to the face or the layer. Such ions repel, so this binding holds only for about one to a cell, and doesn't show that they would fill the sites. No hybrid checked that transfer of charge, which semilocal functionals tend to overstate."]}}}, "precursor_on_a_layer_with_one_molecule_missing": {"W(110)": {"note": "These take the layer as given, though r²SCAN+rVV10 doesn't show it to stay at 550 °C.", "cell": "1.48 nm², with 180 atoms in the slab and its layer, 2×2 k-points and a cutoff of 510 eV", "doubts": ["Some of these results are doubtful; see the notes after them."], "whole_molecule": {"held_by": "the charge that it has traded with the surface, with no bond or hydrogen bond, going by distances", "shortest_distances_Å": {"its Cl to an inhibitor's H": 2.6}, "height_of_its_Mo_above_the_undisturbed_layer's_highest_heavy_atom_Å": -0.3, "bader_charge_of_the_bound_molecule_e": -0.83, "binding_energy_eV": {"r²SCAN+rVV10": -1.99, "rev-vdW-DF2": -1.65, "optB88-vdW": -2.02, "spread": "0.37 eV (19%)"}, "vibrations": "estimated", "desorption": {"log10_prefactor_per_second_at_400_C": 16.8, "log10_rate_constant_per_second": {"r²SCAN+rVV10": [-1.0, 3.0, 5.5], "rev-vdW-DF2": [2.3, 5.6, 7.6], "optB88-vdW": [2.8, 5.3]}}}, "reactions": "No further reaction was searched, since in the learned potential the precursor reacts freely with the face itself. The products of scission of its Mo–Cl bond didn't keep their bonds as DFT relaxed them.", "notes_on_the_results": {"doubts": ["The bound precursor is partly or wholly an ion, with no bond to the face or the layer. Such ions repel, so this binding holds only for about one to a cell, and doesn't show that they would fill the sites. No hybrid checked that transfer of charge, which semilocal functionals tend to overstate.", "The search met a form of the layer that lies 0.20 eV below the one that it was given, and its energies count from that."]}}}, "comparison": {"about": "These are calculated steps on ideal slabs, and no forecast of whether or where a film grows, even where the methods agree. A rule that we built on such steps called 22 of 50 published cases of selective deposition rightly (44%), where always saying “no selectivity” gets 25. What follows comes from the same states as the rates above. The precursor's uptake is how often an empty site gains it for at least a second. Where the bound molecule stays that long, every collision is assumed to count, less any that a calculated saddle before that state turns back. Otherwise it's the collisions times the chance of its likeliest reaction that leaves its central atom there. It has a range where a product can fall back or carry that atom off, or where the whole molecule, if it ignored its neighbours, would fill most sites but leaves within a second, as the further step that uses that state up takes a second or no time. Where r²SCAN+rVV10 has a by-product leave within that second, its calculated exit is the further step, and gives no range. By our own criterion the inhibitor stays where a lone molecule takes the layer's form within 100 s at 100 Pa, and then can't return to the gas within a second. A form that loses an H to a metal, or an acidic one to a bare metallic nitride's N or a metal's adsorbed O (whose hop to the metal is assumed), stays instead unless it's over 0.2 eV uphill in free energy, with that H adsorbed or gone as H₂ at 0.1 Pa, and always where we lack the H's energy. The layer is then taken to be complete, unless heat removes one of its molecules, or takes one over the top of a scission on a metal (other than a β hydrogen's), within a second, which may only thin it, and the precursor then has no rate. Nor has it where a form that wouldn't last crosses such a top, or loses one of two fragments other than H, sooner than it returns to the gas. Otherwise, where no form stays the surface is taken to be clean, though a few molecules may still break there, and where only another form does, whose layer wasn't calculated, the precursor has no rate. A layer is full by our own cut-off on what a further molecule gains, and a missing molecule's site is as it was before the inhibitor came. Further bonds, cross-links and reactions of a molecule's leftover ligands are left out, and only a few sorts of loss were searched. A form that has given off a by-product is assumed not to return, though on a hydroxylated oxide it might, by taking a neighbouring OH's proton.", "the_inhibitor's_fate": {"W(110)": {"r²SCAN+rVV10": ["stays", "stays", "may decompose"], "rev-vdW-DF2": ["stays", "stays", "thins or decomposes"], "optB88-vdW": ["stays", "stays", "thins or decomposes"]}, "SiO₂": {"r²SCAN+rVV10": ["reacts too slowly to stay", "reacts too slowly to stay", "reacts too slowly to stay"], "rev-vdW-DF2": ["reacts too slowly to stay", "reacts too slowly to stay", "reacts too slowly to stay"], "optB88-vdW": ["reacts too slowly to stay", "reacts too slowly to stay", "reacts too slowly to stay"], "HSE06-D3(BJ)": ["reacts too slowly to stay", "reacts too slowly to stay", "reacts too slowly to stay"], "ωB97M-V": ["reacts too slowly to stay", "reacts too slowly to stay", "reacts too slowly to stay"]}}, "log10_of_the_precursor's_uptake_on_W(110)_over_that_on_SiO₂": {"without the inhibitor": {"r²SCAN+rVV10": [1.0, 1.8, 2.2], "rev-vdW-DF2": [2.0, 2.5, 2.8], "optB88-vdW": [0.0, 0.4, 1.0], "spread": [2.0, 2.1, 1.8]}}, "at_400_C": {"the inhibitor": "By r²SCAN+rVV10, on W(110) the inhibitor stays, and on SiO₂ it reacts too slowly to stay. On W(110) heat breaks up a better-held molecule of the layer in very roughly 10^3 s (C₄H₁₁Si* → C₄H₉* + H₂Si*, +1.7 eV), though its fragments lie so high, where its path ended, that they would nearly always rejoin. What that leaves can differ from the calculated gap. On W(110) each of its molecules keeps a reactive group on its Si, whose further reactions are left out. On W(110) no rate is given for the layer's loss by H₂.", "without the inhibitor": "By r²SCAN+rVV10, on W(110) the precursor binds by 6.8 eV and stays, and is assumed to be taken up at every collision, which is an upper limit, as any barrier on its way in is left out. On SiO₂ the precursor is taken up by reacting (O–H* + MoCl₅ → O–MoCl₄* + HCl), at about 10^2 s⁻¹. On SiO₂ that reaction may have an easier way than the one that is given, so the rate may be too low. Its calculated uptake is at least tenfold faster on W(110) by r²SCAN+rVV10 and rev-vdW-DF2, but within tenfold on the two by optB88-vdW. It's over 1 s⁻¹ on both by all 3 methods."}}, "run_times": {"about": "Measured hours of all the calculations that this pair draws on, most of which other records share. A card is a GPU.", "programs": ["dft", "dft", "PET-MAD-S 1.6.0", "simple-dftd3 1.7"], "r²SCAN+rVV10": {"core_hours": 978.71}, "rev-vdW-DF2": {"core_hours": 119.75}, "optB88-vdW": {"core_hours": 109.64}, "HSE06-D3(BJ)": {"core_hours": 5.72, "card_hours": 0.06}, "ωB97M-V": {"core_hours": 17.74, "card_hours": 0.01}, "searches, and other runs": {"core_hours": 366.98, "card_hours": 0.14}}}